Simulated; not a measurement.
{"formula": "Ca2Ni2Zn", "space_group": "C2/c", "property": "relaxed structure and formation energy", "method": {"name": "r²SCAN", "program": "dft", "known_error": "On alloys and other crystals with few anions or none in our tests, it missed measured formation enthalpies by 0.05 eV per atom and volumes by 1.5% on average. Its competing phases and elements may have used any of our builds. Put on one zero, their energies agreed within 0.13 meV per atom in nine of ten, but about one magnetic run in fifty ended in another state."}, "notes": ["A learned potential took the relaxation's first steps, and DFT finished it. No distortion of lower symmetry was looked for, except any that an order of spins or orbitals brings, so the crystal may be unstable against one.", "The hull is built from a list of measured and predicted phases of these elements, in the same method. Most of those were relaxed by a learned potential and then loosely by DFT, which in a few left the potential's cell as it was.", "In our tests the cohesive energies of 22 transition metals missed by 0.4 eV per atom on average, and a compound carries its elements' errors in proportion.", "The states at the Fermi level are averaged over about 0.1 eV.", "The formation energy is relative to fcc Ca, ferromagnetic fcc Ni and hcp Zn."], "structure": {"cell": {"a": 9.271, "b": 5.524, "c": 7.607, "beta": 102.6}, "sites": [["Ca", "8f", 0.1486, 0.1372, 0.1471], ["Ni", "8f", 0.1367, 0.3598, 0.5054], ["Zn", "4e", 0, 0.6099, 0.25]], "relaxed_in": "r²SCAN", "before_relaxation": {"source": "a calculated one from the Alexandria database", "space_group": "C2/c", "cell": {"a": 9.407, "b": 5.542, "c": 7.691, "beta": 102.96}, "sites": [["Ca", "8f", 0.1485, 0.1385, 0.1476], ["Ni", "8f", 0.1374, 0.3597, 0.505], ["Zn", "4e", 0, 0.615, 0.25]]}}, "values": {"formation_energy_eV_per_atom": -0.194, "energy_above_hull_meV_per_atom": 6, "cohesive_energy_eV_per_atom": 3.18, "band_gap_eV": 0.0, "states_at_fermi_level_per_eV_per_atom": 0.47, "unenhanced_sommerfeld_coefficient_mJ_per_K2_per_mol_of_atoms": 1.1, "density_g_per_cm3": 4.59, "volume_Å3_per_atom": 19.01, "magnetic_order": "none", "dimensions_of_bonding": 3, "is_polar": false, "nearest_neighbours_Å": {"Ni–Ni": 2.44, "Ni–Zn": 2.47, "Ca–Ni": 2.92}, "neighbours": {"Ca": "6 Ni at 2.92 to 3.01 Å, 4 Zn at 3.13 to 3.39 Å and 5 Ca (2 at 3.45, 1 at 3.49 and 2 at 3.51 Å)", "Ni": "2 Ni at 2.44 and 2.96 Å, 2 Zn at 2.47 and 2.49 Å and 6 Ca at 2.92 to 3.01 Å", "Zn": "4 Ni (2 at 2.47 and 2 at 2.49 Å) and 8 Ca at 3.13 to 3.39 Å [icosahedron]"}, "shortest_distances_of_other_pairs_Å": {"Zn–Zn": 3.99}, "lowest_mixture_of_other_formulas": [{"formula": "Ca3Ni4Zn2", "space_group": "C2/m", "share_of_atoms": 0.7, "formation_energy_eV_per_atom": -0.216, "structure_is_from": "Alexandria"}, {"formula": "Ca3Ni2", "space_group": "C2/m", "share_of_atoms": 0.167, "formation_energy_eV_per_atom": -0.102, "structure_is_from": "our own calculations"}, {"formula": "Ca3NiZn2", "space_group": "Pnma", "share_of_atoms": 0.133, "formation_energy_eV_per_atom": -0.213, "structure_is_from": "Alexandria"}], "energy_above_that_mixture_meV_per_atom": 2}, "notes_on_the_results": {"notes": ["The crystal lies 6 meV per atom above another structure of this formula, one from OQMD in space group Immm. That structure has a formation energy of −0.200 eV per atom and 18.9 Å³ per atom, and is listed with 5 atoms in its primitive cell. On its own mesh of k-points, that structure's gap is zero in r²SCAN.", "No lower state came from starting with parallel or opposed spins."]}, "run_times": {"relaxation_and_ground_state": ["The learned potential PET-OMat, first guess at the structure, which DFT may not use (10 atoms): 11 s on 4 vCPUs (AMD EPYC).", "r²SCAN single point, 2 runs (10 atoms): 22 s (192 k-points, light settings) and 25 s (48 k-points, spin-polarised) on 4 vCPUs (Intel Xeon).", "r²SCAN single point, 9 runs: from 6 s (10 atoms, 192 k-points, spin-polarised, light settings) to 16 s (10 atoms, 486 k-points) on 16 vCPUs, summing to 94 s.", "r²SCAN relaxation (10 atoms, 196 k-points, 4 steps): 15 s on 16 vCPUs (Intel Xeon).", "r²SCAN single point with band energies (10 atoms, 240 k-points, bands at 320 k-points): 17 s on 16 vCPUs (AMD EPYC).", "Together these used 37 vCPU-minutes."]}}